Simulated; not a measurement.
{"formula": "CN", "space_group": "Pnnm", "property": "spin–orbit splittings at the band edges", "method": {"name": "r²SCAN with spin–orbit coupling", "program": "dft", "known_error": "In our tests on 11 semiconductors with no atom heavier than tellurium, r²SCAN's split-off energies were typically 5% under the measured ones (in Carrier and Wei, arXiv:cond-mat/0403409), while its gaps are usually too narrow, and its spin splittings have had only one test against measurement (Sakano et al., arXiv:1205.3005)."}, "notes": ["The bands, and so the gap, were made self-consistent with spin–orbit coupling, with no atom moved.", "The crystal has an inversion, which with time reversal keeps every level twofold, so no band's spins are split.", "Coordinates of k are in the reciprocal axes of the conventional cell.", "The remaining notes are on the crystal's structure and ground state.", "The gap in r²SCAN is typically 20 to 30% too narrow, by our tests."], "values": {"r²SCAN_gap_without_the_coupling_eV": 4.13, "r²SCAN_gap_with_the_coupling_eV": 4.13, "valence_top_at": "Γ", "conduction_bottom_at": "zone-boundary point k = (0, 0.5, 0.5)", "valence_spin_splitting_meV": 0, "valence_spin_splitting_coefficient_α_eV_Å": 0, "conduction_spin_splitting_meV": 0, "conduction_spin_splitting_coefficient_α_eV_Å": 0}, "structure": {"cell": {"a": 3.933, "b": 5.293, "c": 2.363}, "sites": [["C", "4g", 0.0493, 0.1458, 0], ["N", "4g", 0.2572, 0.6917, 0]], "relaxed_in": "r²SCAN", "starting_structure": "a calculated one from the Materials Cloud three-dimensional crystals database, as copied in the data set Massive Atomic Diversity"}, "ground_state": {"method": "r²SCAN", "program": "dft", "energy_above_hull_meV_per_atom": 404, "magnetic_order": "none"}, "notes_on_the_results": {"notes": ["Without the coupling, neither edge is a threefold level that lies clear of the other bands, so no split-off energy is given."]}, "run_times": {"this_property": ["r²SCAN+SOC single point with band energies (8 atoms, 168 k-points, with a search for the band edges): 14 s on 16 vCPUs (AMD EPYC)."]}}